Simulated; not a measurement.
{"formula": "Dy5Mo2O12", "space_group": "C2", "property": "refractive index and optical absorption", "method": {"name": "r²SCAN+U by independent particles, moved to HSE06's gap, without excitons, local fields, phonons or spin–orbit coupling", "program": "our DFT code", "known_error": "We have no test on magnets or with 4f electrons held in the core, and in our tests on 54 other crystals with direct gaps over 1.2 eV, it missed the refractive index measured below the gap by 3% on average."}, "notes": ["In a magnet one shift for all transitions is crude, and those within an ion's own shell, which colour many such crystals, are missing. The 4f electrons of Dy are held in the core, so every transition from or to them is missing, and the real crystal can absorb light below these onsets.", "The onsets share the error of HSE06's gap. In our one test on a magnet of a 4d or 5d metal HSE06's gap was about 2 eV wider than the measured one, and in 44 magnetic insulators of 3d metals it missed by 0.7 eV on average.", "The remaining notes are on the crystal's structure and ground state.", "Dy is calculated as trivalent, with its 4f electrons held in the core, so their moment and levels are left out. Its PAW file is pslibrary's, regenerated with an added f projector that was set by agreement with VASP.", "The gap in r²SCAN+U may be too narrow, but a U on Mo or W can also open a gap in a crystal that is really a metal.", "r²SCAN+U can choose the wrong magnetic order, or give one to a crystal that really has none.", "With a U, an order of the d orbitals can distort a crystal far more than it really does."], "caution": "Some of these results are doubtful; see the notes after them.", "values": {"refractive_index_at_long_wavelengths": 2.21, "electronic_permittivity": 4.9, "refractive_index_at_589_nm": 2.47, "refractive_index_at_589_nm_by_polarisation": {"along c": 2.14, "nearly perpendicular to the bc plane": 2.35, "nearly perpendicular to the ac plane": 2.86}, "birefringence_at_long_wavelengths": 0.221, "birefringence_at_589_nm": 0.713, "abbe_number": null, "onset_of_direct_absorption_at_1_per_μm_eV": 1.73, "onset_above_band_gap_eV": 0.26, "onset_of_direct_absorption_at_10_per_μm_eV": 3.58, "direct_absorption_at_589_nm_per_μm": 0.39, "efficiency_of_an_ideal_solar_cell_0.5_μm_thick_by_direct_absorption_percent": 10.5}, "structure": {"cell": {"a": 12.243, "b": 5.747, "c": 7.478, "beta": 107.97}, "sites": [["Dy", "2a", 0, 0, 0], ["Dy", "4c", 0.1866, 0.5044, 0.3231], ["Dy", "4c", 0.1951, 0.5001, 0.861], ["Mo", "2b", 0, 0.2391, 0.5], ["Mo", "2b", 0, 0.7944, 0.5], ["O", "4c", 0.0003, 0.5133, 0.6835], ["O", "4c", 0.0005, 0.0146, 0.2972], ["O", "4c", 0.1534, 0.7503, 0.0728], ["O", "4c", 0.1563, 0.2545, 0.0772], ["O", "4c", 0.1592, 0.7504, 0.582], ["O", "4c", 0.1687, 0.2665, 0.5839]], "relaxed_in": "r²SCAN+U (U = 2.7 eV on Mo)", "starting_structure": "a calculated one from the Materials Project"}, "ground_state": {"method": "r²SCAN+U", "program": "our DFT code", "energy_above_hull_meV_per_atom": 0, "magnetic_order_without_4f_moments": "antiferromagnetic"}, "notes_on_the_results": {"notes": ["Every transition is moved up by 0.16 eV, which makes the least direct gap 1.49 eV, as in HSE06. That is also its band gap, to within 0.02 eV.", "The transition across r²SCAN+U's least direct gap is forbidden or nearly so: its Kane energy 2|p|²/m is under 0.01 eV. The first transition at that point whose mean Kane energy is 1 eV or more lies 2.07 eV higher.", "Some polarisation reaches 1 per μm at 1.72 eV, and each has done so by 2.28 eV. But they don't all reach it at once until 3.49 eV.", "Up to 8 eV, the mean ε₂, smoothed, has peaks of 0.74 at 2.2 eV and 4.8 at 4.2 eV.", "Light of 589 nm lies above the direct gap, so the index there is the real part of a complex one, which we haven't tested and which can change fast with the wavelength. The mean index rises by 0.0024 from 656 to 486 nm, for an Abbe number of 631.0, which doesn't count, since the crystal absorbs at or near those wavelengths.", "Sunlight (AM1.5G) offers 30.0 mA/cm² above the band gap of 1.47 eV, of which a film 500 nm thick on a mirror, with no reflection at its front, absorbs 9.9. With only the radiative loss of a perfect absorber with that gap, a film's efficiency would be 10.5%.", "HSE06 can hold up moments and open a false gap in a compound of a 4d or 5d metal that is really a metal, as many ruthenates and molybdates are.", "The remaining notes are on the crystal's structure and ground state.", "The crystal's relaxation began in space group C2/m with 19 atoms in the primitive cell, and didn't keep that symmetry.", "A U works against bonds between atoms of Mo or W, and favours moments in their place: in our tests with r²SCAN, it removed the pairs of MoO₂'s measured structure, and took the real La₂Mo₂O₇ from 9 to 67 meV per atom above the hull. Here such atoms have moments and lie near enough to bond, so those moments, the structure and any gap may be false."]}, "run_times": {"this_property": ["Our DFT code, HSE06 single point with band energies, 2 runs (38 atoms, 18 k-points, bands at 6 k-points, spin-polarised): 16 to 17 min each on 32 vCPUs (AMD EPYC).", "Our DFT code, PBEsol+U single point, 2 runs (38 atoms, 8 k-points, spin-polarised): 58 to 72 s each on 4 vCPUs (AMD EPYC).", "Our DFT code, PBEsol+U search for the lowest filling of the orbitals (38 atoms, 8 k-points, spin-polarised, light settings): 3.8 min on 4 vCPUs (AMD EPYC).", "Our DFT code, r²SCAN+U single point with independent-particle optics, 2 runs (38 atoms, 90 k-points, spin-polarised): 6.5 min (1 k-point for the optics, 118 empty bands) and 2.2 h (179 empty bands) on 16 vCPUs (AMD EPYC).", "Together these used 55 vCPU-hours."]}}